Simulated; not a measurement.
{"formula": "La2BeSb4", "space_group": "P-4m2", "property": "Mössbauer parameters", "of": {"nucleus": "121Sb"}, "method": {"name": "r²SCAN+rVV10", "program": "dft", "known_error": "In our tests its isomer shifts missed 16 measured ones by 0.5 mm/s on average, and its quadrupole couplings missed 83 measured ones of various elements, three of them Sb's, by 10% in the median."}, "notes": ["The parameters are for atoms at rest. Velocities are for the γ ray of 37.13 keV. The coupling is eQVzz, for the ground level's tabulated quadrupole moment Q of −543 mb (Stone, IAEA, INDC(NDS)-0833, 2021). A site's number counts its element's sites in the structure's order.", "The isomer shift is against InSb, from the density at the nucleus by a straight line that is fitted to the measured shifts of 16 sites. In our tests that line put InSb itself at +0.47 mm/s, and not at zero. How well it ranks similar crystals hasn't been tested.", "Spin–orbit coupling is left out, which can move the gradients at and beside Sb. In our tests it moved some heavy elements' by next to nothing, and Bi's in Bi₂Se₃ by over half."], "values": {"sites": {"Sb1": {"isomer_shift_mm_per_s": -1.05, "quadrupole_coupling_mm_per_s": 18.52, "Vzz_1e21_V_per_m2": -42.2, "asymmetry": 0, "Vzz_axis": "along c"}, "Sb2": {"isomer_shift_mm_per_s": -1.15, "quadrupole_coupling_mm_per_s": 18.03, "Vzz_1e21_V_per_m2": -41.1, "asymmetry": 0, "Vzz_axis": "along c"}, "Sb3": {"isomer_shift_mm_per_s": 1.14, "quadrupole_coupling_mm_per_s": 6.54, "Vzz_1e21_V_per_m2": -14.9, "asymmetry": 0.17, "Vzz_axis": "at right angles to c"}}, "mean_isomer_shift_mm_per_s": 0.02}, "structure": {"cell": {"a": 4.356, "c": 10.028}, "sites": [["La", "2g", 0, 0.5, 0.2396], ["Be", "1a", 0, 0, 0], ["Sb", "1c", 0.5, 0.5, 0.5], ["Sb", "1d", 0, 0, 0.5], ["Sb", "2g", 0, 0.5, 0.8714]], "relaxed_in": "r²SCAN+rVV10", "starting_structure": "a guess, made by putting other elements into another crystal's structure, and relaxing or resizing it with learned potentials"}, "ground_state": {"method": "r²SCAN+rVV10", "program": "dft", "energy_above_hull_meV_per_atom": 0, "magnetic_order": "none"}, "notes_on_the_results": {"notes": ["By Löwdin's projections, Sb1's valence shell holds 1.65 s and 3.38 p electrons, of which the p orbital along the axis of Vzz holds 1.39 electrons, and the two across it 1.00 each on average; Sb2's valence shell holds 1.65 s and 3.36 p electrons, of which the p orbital along the axis of Vzz holds 1.38 electrons, and the two across it 0.99 each on average; Sb3's valence shell holds 1.42 s and 3.54 p electrons, of which the p orbital along the axis of Vzz holds 1.30 electrons, and the two across it 1.12 each on average. These counts move charge from anions to cations, so they compare only between sites with like neighbours, and to about 0.03 electron. In our tests such counts followed large changes of a gradient, but not always those of about 10%. In a few test crystals an s electron was worth about −19 mm/s of shift, and a p electron +1."]}, "run_times": {"this_property": ["r²SCAN+rVV10 single point with electric field gradients, 2 runs (7 atoms): 17 s (968 k-points) and 64 s (2,028 k-points) on 16 vCPUs (Intel Xeon).", "r²SCAN+rVV10 single point (7 atoms, 486 k-points): 26 s on 4 vCPUs (Intel Xeon).", "Together these used 23 vCPU-minutes."]}}